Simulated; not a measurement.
{"defect": "interstitial O", "place": "0.0 Å into the 4H-SiC from interface 2, 4H-SiC(1-100) under SiO₂", "stack": "SiO₂ on 4H-SiC(1-100)", "series": ["interstitial O in a stack of SiO₂ on 4H-SiC(1-100), by its depth at interface 2, 4H-SiC(1-100) under SiO₂"], "model": "The clean cell has 265 atoms and is 12.3 × 10.1 Å in the plane. It repeats 13 Å of 4H-SiC and 12 Å of amorphous SiO₂, with no vacuum. In the plane the 4H-SiC has r²SCAN's lattice constant (a = 3.078 Å). The film is one small, fully bonded network of about 2.2 g/cm³, which stands in for the glass. Interface 1 has seven Si–O, four C–Si and three C–O bonds to the film. Interface 2 has seven Si–O, five C–Si and two C–O bonds to the film. The cell is one of 48 networks that were annealed by switching bonds under a model of springs, with four H atoms on chosen sorts of site. The learned potential PET-MAD relaxed the lowest, and r²SCAN chose among eight for a low energy, a clean gap, a small field in the channel and a usual density. The cell was aged until 47 anneals and pushes with PET-MAD proposed nothing that r²SCAN put 0.01 eV lower. r²SCAN then relaxed its atoms and its period. A real interface has many local structures, and this is only one.", "method": "Plane-wave PAW DFT in our DFT code, with waves that fade out about a cutoff of 510 eV and end at 561, the one k-point (¼, ¼, ¼) and 0.01 eV of Gaussian smearing. The meta-GGA r²SCAN and the screened hybrid HSE06 each relaxed all the atoms, at a fixed lattice. The learned potential PET-MAD, which knows no charge, relaxed 135 starts near this site and proposed 30 forms. Rough neutral single points, and then the relaxed states' orbitals, suggested which charges could be stable with the Fermi level between about -1.6 and 4.7 eV on HSE06's scale below. No charge past ±4 was tried, nor past ±2 in a cell that differs from the clean one only by an O atom or an added H. r²SCAN relaxed the likeliest forms, and some that were built by rule, with the charge +1, 0, −1 or −2. In each charge that it held, it also relaxed any new form among the lowest two that another learned potential found from those forms and 32 or more distortions. That search had two rounds, whose starts and forms are counted together, repeats included. The second had more and other distortions, and handed up to twice as many forms to r²SCAN. HSE06 relaxed the lowest of them and further starts, with the charge +2, +1, 0, −1 or −2. Each charge's lowest state was then solved again, in every functional, with a free spin and a search for lower electronic states. A charge counts only if it stays at the defect. Its periodic images are removed by this study's own solution of Komsa and Pasquarello's model, with a Gaussian charge and a fitted dipole between layers of calculated permittivity, lined up at the far atoms. As a check, HSE06 relaxed each state again in a cell of twice the area, without that search. A layer's band edges are calculated apart, in the same functional on a k-mesh, and lined up by the potential at its inner atoms. They are the bulk material's, and lack a thin layer's confinement, though a monolayer's are those of the lone sheet. A crystal's have r²SCAN's shift from spin–orbit coupling, which nothing else has, and a glass's lie in the tails of its bands. No energy has vibrations or temperature.", "known_errors": "Against 10 measured levels of dangling bonds at Si and SiC under SiO₂, HSE06 was 0.58 eV off on average (28% of the gap). That failed our check, as it did no better between like cases than predicting no change. On Si its +1/0 levels were on average 0.31 eV too low (28%), and its 0/−1 levels 0.13 eV too high (12%). On SiC those of a C adatom over a second-layer C, which may not be the measured centre, were 2.01 eV too high (62%). On the hollow site, which was tried afterwards, its +1/0 level was 0.43 eV too low (13%), and its 0/−1 level 0.92 eV too high (28%). Against 46 measured levels of main-group defects in bulk crystals, placed in the middle of such stacks' channels, HSE06 gave a value for 43, and was 0.13 eV off on average (7% of the gap). That missed our marks, but beat predicting no change between like cases. Against 24 measured levels of transition metals placed likewise, HSE06 was 0.18 eV off on average (13% of the gap). That passed our check. Against 9 measured levels in insulators, which are less surely assigned, HSE06 gave a value for 7, and was 0.54 eV off on average (8% of the insulator's calculated gap), mostly too low. That missed our marks, but beat predicting no change between like cases. Against 36 measured valence offsets at insulators, HSE06 was 0.73 eV off on average (36% of their size), mostly too low. That missed our marks, but beat predicting no change between like cases. HSE06's isotropic hyperfine couplings were a median of 22% from 9 measured ones. That missed our marks, but beat predicting no change between like cases. A 4×4 k-mesh moved r²SCAN's formation energies of seven defects by up to 0.03 eV (about 1%) in a stack on Si that is 12 Å wide, and a Si vacancy's by 0.18 eV (about 5%) in one of 11 Å. The search for forms had one round unless the method says two, and it can miss a lower one, above all in a glass. After one round, a harder search put some charge over 0.1 eV lower in r²SCAN in 18 of 70 random defects, by 0.55 eV on average (19% of those formation energies) and up to 1.3. After two, a third round did so in 8 of 50 others, by 0.47 eV on average (23% of those formation energies) and up to 1.0. A state with fewer than two unpaired electrons had our DFT code's light search for lower electronic states, and its standard one lowered none of 180 such states. In 139 defects, VASP's r²SCAN levels on the same structures differed by 0.02 eV on average (0.8% of the first layer's HSE06 gap).", "notes": ["In HSE06's charge −1 the defect's rebonding has left C22 short of a bond, about 4 Å away and 1.5 Å into the 4H-SiC from interface 2, 4H-SiC(1-100) under SiO₂. In charge −1 an unpaired electron is centred there. A carrier on such an atom counts as staying at the defect, but the place given and the model of the images don't follow it there. ", "In HSE06's charge +1, 0 and −2 the added atom has displaced one of the stack's own, which leaves O213 as the interstitial. ", "The defect may have further levels in its own layer's wider gap, since a charge whose orbital lies in the bands of 4H-SiC can't be kept on it here.", "In charge −1 it lies 1.7 Å into the amorphous SiO₂ from interface 2, 4H-SiC(1-100) under SiO₂.", "At a level outside the gap of 4H-SiC, one of the two charges would in time give its carrier to those bands. It stays at the defect here, since this thin cell's gap is wider or its own atoms hold it."], "conventions": "Edges, levels and orbitals count from each functional's own valence edge of 4H-SiC, where that layer comes nearest to the defect. A formation energy has the Fermi level there, and exchanges atoms with O₂ molecules. Atoms keep their numbers in the clean stack. The near atoms' places count from the defect's centre, with z across the layers. Each is at its periodic image nearest that, so a bond may cross the cell's edge. An IAO charge is an atom's charge in our DFT code's intrinsic atomic orbitals. A distortion includes any shift of whole layers against each other, which so small a cell can exaggerate.", "band_edges_eV": {"HSE06": {"4H-SiC": {"valence": 0.0, "conduction": 3.13}, "amorphous SiO₂": {"valence": -2.45, "conduction": 5.02}}, "HISS": {"4H-SiC": {"valence": 0.0, "conduction": 3.67}, "amorphous SiO₂": {"valence": -2.77, "conduction": 5.77}}, "TASK": {"4H-SiC": {"valence": 0.0, "conduction": 2.96}, "amorphous SiO₂": {"valence": -2.25, "conduction": 6.24}}, "r²SCAN": {"4H-SiC": {"valence": 0.0, "conduction": 2.6}, "amorphous SiO₂": {"valence": -2.03, "conduction": 4.33}}, "G₀W₀ from HSE06, in the bulk crystal, on HSE06's scale, with no like correction to the defect's levels": {"known_error": "G₀W₀'s edges aren't shown to be better than the hybrids'. It has no vertex terms or vibrations, its gap of Si is 1.41 eV, or 26% over the 1.12 measured at room temperature, and a start from r²SCAN made seven crystals' gaps 6 to 15% narrower.", "4H-SiC": {"valence": -0.68, "conduction": 3.01}}}, "lowest held charges as the Fermi level rises through the gap of 4H-SiC": {"HSE06": ["0", "−2"], "TASK": ["0", "−2"], "r²SCAN": ["0", "−2"]}, "charge_transition_levels": [{"charges": "+1/0", "eV": {"HSE06": -0.09, "TASK": -0.2}, "against 4H-SiC": {"under the valence edge": ["HSE06", "HISS", "TASK"]}, "in_HSE06": {"both_charges_can_be_the_lowest": true, "mass_weighted_distortion_angstrom_root_u": 1.1, "from the edges of 4H-SiC, eV": {"over_valence": -0.09, "under_conduction": 3.22}, "from the edges of amorphous SiO₂, eV": {"over_valence": 2.37, "under_conduction": 5.11}, "at the fixed atoms of charge +1": {"vertical_level_eV": 0.46, "relaxation_energy_eV": 0.55}, "eV in a cell of twice the area": -0.07}}, {"charges": "0/−1", "eV": {"HSE06": 3.53, "HISS": 3.95, "TASK": 2.95, "r²SCAN": 2.84}, "against 4H-SiC": {"over the conduction edge": ["HSE06", "HISS", "r²SCAN"], "in the gap": ["TASK"]}, "in_HSE06": {"both_charges_can_be_the_lowest": false, "mass_weighted_distortion_angstrom_root_u": 5.2, "note": "The two charges differ in their bonds, so the distortion and any relaxation energy include that rebonding, which may have a barrier.", "from the edges of 4H-SiC, eV": {"over_valence": 3.53, "under_conduction": -0.39}, "from the edges of amorphous SiO₂, eV": {"over_valence": 5.98, "under_conduction": 1.49}, "at the fixed atoms of charge −1": {"vertical_level_eV": 0.93, "relaxation_energy_eV": 2.6}, "eV in a cell of twice the area": 3.59}}, {"charges": "0/−2", "eV": {"HSE06": 2.68, "HISS": 3.13, "TASK": 2.25, "r²SCAN": 2.19}, "against 4H-SiC": {"in the gap": ["HSE06", "HISS", "TASK", "r²SCAN"]}, "in_HSE06": {"both_charges_can_be_the_lowest": true, "mass_weighted_distortion_angstrom_root_u": 8.3, "note": "The two charges differ in their bonds, so the distortion and any relaxation energy include that rebonding, which may have a barrier.", "from the edges of 4H-SiC, eV": {"over_valence": 2.68, "under_conduction": 0.46}, "from the edges of amorphous SiO₂, eV": {"over_valence": 5.13, "under_conduction": 2.34}, "eV in a cell of twice the area": 2.71}}, {"charges": "−1/−2", "eV": {"HSE06": 1.82, "HISS": 2.31, "TASK": 1.55, "r²SCAN": 1.53}, "against 4H-SiC": {"in the gap": ["HSE06", "HISS", "TASK", "r²SCAN"]}, "in_HSE06": {"both_charges_can_be_the_lowest": false, "mass_weighted_distortion_angstrom_root_u": 5.4, "note": "The two charges differ in their bonds, so the distortion and any relaxation energy include that rebonding, which may have a barrier.", "from the edges of 4H-SiC, eV": {"over_valence": 1.82, "under_conduction": 1.31}, "from the edges of amorphous SiO₂, eV": {"over_valence": 4.28, "under_conduction": 3.19}, "at the fixed atoms of charge −1": {"vertical_level_eV": 3.49, "relaxation_energy_eV": 1.67}, "at the fixed atoms of charge −2": {"vertical_level_eV": 0.82, "relaxation_energy_eV": 1.01}, "eV in a cell of twice the area": 1.83}}], "U = E(q+1) + E(q−1) − 2E(q), in eV, by q": {"0": {"HSE06": 3.62, "TASK": 3.15}, "−1": {"HSE06": -1.7, "HISS": -1.64, "TASK": -1.4, "r²SCAN": -1.31}}, "charge_states": [{"charge": "+1", "in_HSE06": {"net_spin_moment_mu_B": 1, "atoms": [{"atom": "O266", "bonds_angstrom": {"Si4": 1.618, "Si191": 1.638}, "bond_angles_degrees": [135.2], "iao_charge": -0.89}, {"atom": "Si4", "bonds_angstrom": {"O213": 1.596, "O266": 1.618, "C16": 1.827, "C6": 1.909}, "bond_angles_degrees": [100.5, 103.2, 110.5, 111.9, 113.1, 116.1], "iao_charge": 1.47, "iao_charge_in_the_clean_stack": 1.28}, {"atom": "C22", "bonds_angstrom": {"O213": 1.435, "Si21": 1.835, "Si7": 1.838, "Si38": 1.899}, "bond_angles_degrees": [91.0, 95.6, 111.2, 111.3, 115.1, 131.2], "iao_charge": -0.64, "iao_charge_in_the_clean_stack": -1.09}, {"atom": "Si191", "bonds_angstrom": {"O201": 1.619, "O208": 1.627, "O266": 1.638, "O241": 1.655}, "bond_angles_degrees": [102.9, 104.7, 109.2, 111.6, 112.1, 115.6], "iao_charge": 1.85, "iao_charge_in_the_clean_stack": 1.84}, {"atom": "O213", "bonds_angstrom": {"C22": 1.435, "Si4": 1.596}, "bond_angles_degrees": [127.6], "iao_charge": -0.63, "iao_charge_in_the_clean_stack": -0.89}], "new_bonds_angstrom": {"Si4–O266": 1.62, "C22–O213": 1.43, "Si191–O266": 1.64}, "broken_bonds_angstrom": {"Si4–C22": 2.72, "Si191–O213": 3.31}, "largest_move_of_a_host_atom_angstrom": {"within 5 Å": 1.84, "beyond": 0.17}, "hirshfeld_spins": {"C6": 0.21, "O234": 0.11, "O252": 0.08}, "hyperfine_couplings_MHz": [{"atom": "C6", "isotope": "C-13", "isotropic": 27.0, "principal_values": [-2.3, -1.1, 84.2]}, {"atom": "Si23", "isotope": "Si-29", "isotropic": 50.7, "principal_values": [32.5, 57.7, 62.1]}, {"atom": "O234", "isotope": "O-17", "isotropic": -13.6, "principal_values": [-55.5, 6.7, 8.0]}, {"atom": "C8", "isotope": "C-13", "isotropic": 14.3, "principal_values": [-3.7, -2.9, 49.4]}], "localised_orbitals": [{"eV": 0.1, "spin": "down", "filling": 0.0, "share_on_the_near_atoms": 0.4, "largest_shares": {"C6": 0.21, "O234": 0.1, "O252": 0.07}}], "included_correction_for_periodic_images_eV": 0.08, "near_atoms_angstrom": {"O266": [0.0, -0.03, -0.03], "Si4": [0.37, 0.26, 1.52], "Si191": [0.82, -0.04, -1.44], "O213": [1.78, -0.46, 1.69], "O241": [2.28, 0.62, -1.02], "O201": [0.16, 1.04, -2.45], "O208": [0.88, -1.53, -2.09], "O222": [-2.75, -0.33, 0.35], "C16": [-0.85, -0.42, 2.69], "C6": [0.87, 2.09, 1.8], "O234": [1.27, 2.57, 0.55], "O258": [-1.21, 2.59, -0.91], "Si3": [-2.4, 0.26, 1.86], "Si168": [2.56, 2.07, -0.38], "O232": [-0.76, -3.05, 1.33], "Si175": [-0.71, 2.41, -2.45], "C5": [-2.23, 2.18, 1.82], "C22": [2.55, -0.6, 2.89], "Si7": [4.05, 0.05, 2.05], "Si21": [2.44, -2.43, 2.97], "Si38": [2.35, 0.18, 4.61]}}, "change of HSE06's formation energy in a cell of twice the area, eV": -0.04}, {"charge": "0", "formation_energy_eV": {"HSE06": -0.6, "HISS": -0.86, "r²SCAN": -0.68}, "in_HSE06": {"net_spin_moment_mu_B": 0, "atoms": [{"atom": "O266", "bonds_angstrom": {"Si4": 1.629, "Si191": 1.634}, "bond_angles_degrees": [133.9], "iao_charge": -0.89}, {"atom": "Si4", "bonds_angstrom": {"O213": 1.598, "O266": 1.629, "C16": 1.838, "C6": 1.882}, "bond_angles_degrees": [101.7, 105.0, 109.7, 111.0, 113.2, 115.1], "iao_charge": 1.47, "iao_charge_in_the_clean_stack": 1.28}, {"atom": "C22", "bonds_angstrom": {"O213": 1.443, "Si21": 1.828, "Si7": 1.838, "Si38": 1.894}, "bond_angles_degrees": [91.4, 94.1, 110.4, 111.7, 116.3, 131.7], "iao_charge": -0.65, "iao_charge_in_the_clean_stack": -1.09}, {"atom": "Si191", "bonds_angstrom": {"O201": 1.625, "O266": 1.634, "O208": 1.638, "O241": 1.645}, "bond_angles_degrees": [104.0, 105.3, 109.3, 110.4, 111.9, 115.5], "iao_charge": 1.84, "iao_charge_in_the_clean_stack": 1.84}, {"atom": "O213", "bonds_angstrom": {"C22": 1.443, "Si4": 1.598}, "bond_angles_degrees": [125.1], "iao_charge": -0.65, "iao_charge_in_the_clean_stack": -0.89}], "new_bonds_angstrom": {"Si4–O266": 1.63, "C22–O213": 1.44, "Si191–O266": 1.63}, "broken_bonds_angstrom": {"Si4–C22": 2.7, "Si191–O213": 3.27}, "largest_move_of_a_host_atom_angstrom": {"within 5 Å": 1.84, "beyond": 0.16}, "included_correction_for_periodic_images_eV": 0.0, "near_atoms_angstrom": {"O266": [0.0, 0.0, 0.0], "Si4": [0.4, 0.3, 1.55], "Si191": [-1.4], "O213": [1.78, -0.5, 1.69], "O241": [2.29, 0.64, -1.0], "O201": [0.17, 1.04, -2.44], "O208": [0.89, -1.51, -2.07], "O222": [-2.75, -0.33, 0.35], "C16": [-0.85, -0.42, 2.7], "O234": [1.25, 2.58, 0.54], "C6": [2.1, 1.87], "O258": [-1.25, 2.59, -0.92], "Si3": [-2.4, 0.27, 1.86], "Si168": [2.56, 2.09, -0.32], "O232": [-0.77, -3.04, 1.33], "Si175": [-0.71, 2.41, -2.43], "C5": [-2.26, 2.19, 1.83], "C22": [2.56, -0.6, 2.9], "Si7": [4.04, 0.08, 2.06], "Si21": [2.44, -2.43, 2.97], "Si38": [2.34, 0.18, 4.61]}}, "change of HSE06's formation energy in a cell of twice the area, eV": -0.03, "higher_forms_without_the_electronic_search": {"r²SCAN": [{"eV_higher": 2.1, "net_spin_moment_mu_B": 0, "new_bonds_angstrom": {"Si191–O266": 1.67, "O201–O266": 1.47}, "broken_bonds_angstrom": {"Si191–O201": 2.52}}, {"eV_higher": 2.16, "net_spin_moment_mu_B": 0, "new_bonds_angstrom": {"Si191–O266": 1.67, "O213–O266": 1.48}, "broken_bonds_angstrom": {"Si191–O213": 2.36}}, {"eV_higher": 2.39, "net_spin_moment_mu_B": 0, "new_bonds_angstrom": {"Si3–O266": 1.67, "O222–O266": 1.45}, "broken_bonds_angstrom": {"Si3–O222": 2.68}}, {"eV_higher": 2.61, "net_spin_moment_mu_B": 0, "new_bonds_angstrom": {"Si4–O266": 1.64, "Si14–O213": 1.86, "Si21–O213": 1.94, "Si191–O266": 1.63}, "broken_bonds_angstrom": {"Si4–C6": 2.87, "Si191–O213": 3.5}}]}}, {"charge": "−1", "formation_energy_eV": {"HSE06": 2.93, "HISS": 3.09, "r²SCAN": 2.16}, "in_HSE06": {"net_spin_moment_mu_B": 1, "atoms": [{"atom": "O266", "bonds_angstrom": {"Si191": 1.62, "Si4": 1.658}, "bond_angles_degrees": [128.1], "iao_charge": -0.9}, {"atom": "C22", "bonds_angstrom": {"Si38": 1.77, "Si7": 1.789, "Si21": 1.813}, "bond_angles_degrees": [110.5, 120.2, 124.7], "iao_charge": -0.93, "iao_charge_in_the_clean_stack": -1.09}, {"atom": "Si4", "bonds_angstrom": {"O213": 1.599, "O266": 1.658, "C16": 1.856, "C6": 1.955}, "bond_angles_degrees": [98.5, 102.0, 102.6, 108.1, 112.2, 132.7], "iao_charge": 1.42, "iao_charge_in_the_clean_stack": 1.28}, {"atom": "Si191", "bonds_angstrom": {"O266": 1.62, "O201": 1.634, "O208": 1.647, "O241": 1.649}, "bond_angles_degrees": [104.5, 105.3, 108.1, 109.0, 114.1, 115.2], "iao_charge": 1.83, "iao_charge_in_the_clean_stack": 1.84}, {"atom": "O213", "bonds_angstrom": {"Si4": 1.599, "Si21": 1.784}, "bond_angles_degrees": [132.3], "iao_charge": -0.88, "iao_charge_in_the_clean_stack": -0.89}], "new_bonds_angstrom": {"Si4–O266": 1.66, "Si21–O213": 1.78, "Si191–O266": 1.62}, "broken_bonds_angstrom": {"Si4–C22": 2.79, "Si191–O213": 3.16}, "largest_move_of_a_host_atom_angstrom": {"within 5 Å": 1.68, "beyond": 0.23}, "hirshfeld_spins": {"C22": 0.5}, "hyperfine_couplings_MHz": [{"atom": "C22", "isotope": "C-13", "isotropic": 81.4, "principal_values": [19.8, 20.2, 204.1]}, {"atom": "O213", "isotope": "O-17", "isotropic": -20.3, "principal_values": [-67.5, 2.9, 3.6]}, {"atom": "C54", "isotope": "C-13", "isotropic": 35.0, "principal_values": [29.7, 29.9, 45.5]}, {"atom": "Si7", "isotope": "Si-29", "isotropic": 30.3, "principal_values": [29.2, 30.3, 31.3]}], "localised_orbitals": [{"eV": 1.2, "spin": "up", "filling": 1.0, "share_on_the_near_atoms": 0.63, "largest_shares": {"C22": 0.41, "O213": 0.09, "C32": 0.07}}, {"eV": 3.58, "spin": "down", "filling": 0.0, "share_on_the_near_atoms": 0.69, "largest_shares": {"C22": 0.42, "O213": 0.1}}], "included_correction_for_periodic_images_eV": 0.08, "near_atoms_angstrom": {"O266": [-0.07, 0.09, -0.04], "Si4": [0.46, 0.05, 1.53], "Si191": [0.81, -1.39], "O213": [1.35, -1.28, 1.45], "O241": [2.28, 0.59, -0.98], "O201": [0.2, 1.04, -2.48], "O208": [0.86, -1.52, -2.08], "O222": [-2.76, -0.36, 0.36], "C6": [0.91, 1.92, 1.87], "O234": [1.27, 2.51, 0.58], "C16": [-0.88, -0.45, 2.72], "O258": [-1.24, 2.57, -0.95], "Si3": [-2.4, 0.25, 1.87], "Si168": [2.57, 2.05, -0.31], "O232": [-3.11, 1.33], "Si175": [-0.7, 2.39, -2.45], "C5": [-2.24, 2.15, 1.83], "Si21": [2.24, -2.21, 2.69], "C22": [2.66, 3.15], "Si7": [0.11, 2.1], "Si38": [2.38, 0.21, 4.74]}}, "change of HSE06's formation energy in a cell of twice the area, eV": 0.04, "higher_forms_without_the_electronic_search": {"r²SCAN": [{"eV_higher": 0.35, "net_spin_moment_mu_B": 1, "new_bonds_angstrom": {"Si4–O266": 1.66, "Si14–O213": 1.84, "Si21–O213": 1.89, "Si191–O266": 1.62}, "broken_bonds_angstrom": {"Si4–C6": 2.53, "Si191–O213": 3.46}}, {"eV_higher": 0.4, "net_spin_moment_mu_B": 1, "new_bonds_angstrom": {"Si3–O266": 1.6, "Si4–O266": 1.76}, "broken_bonds_angstrom": {"Si3–C15": 2.84}}]}}, {"charge": "−2", "formation_energy_eV": {"HSE06": 4.76, "HISS": 5.4, "r²SCAN": 3.69}, "in_HSE06": {"net_spin_moment_mu_B": 0, "atoms": [{"atom": "O266", "bonds_angstrom": {"Si191": 1.595, "Si4": 1.716}, "bond_angles_degrees": [140.9], "iao_charge": -0.9}, {"atom": "Si191", "bonds_angstrom": {"O266": 1.595, "O201": 1.643, "O241": 1.65, "O208": 1.657}, "bond_angles_degrees": [102.6, 104.2, 105.8, 112.8, 115.4, 115.6], "iao_charge": 1.82, "iao_charge_in_the_clean_stack": 1.84}, {"atom": "O213", "bonds_angstrom": {"Si4": 1.744, "Si14": 1.799, "Si21": 1.822}, "bond_angles_degrees": [100.5, 102.0, 104.3], "iao_charge": -0.91, "iao_charge_in_the_clean_stack": -0.89}], "new_bonds_angstrom": {"Si4–O266": 1.72, "Si14–O213": 1.8, "Si21–O213": 1.82, "Si191–O266": 1.59}, "broken_bonds_angstrom": {"Si191–O213": 3.43}, "largest_move_of_a_host_atom_angstrom": {"within 5 Å": 1.98, "beyond": 0.19}, "included_correction_for_periodic_images_eV": 0.33, "near_atoms_angstrom": {"O266": [0.3, 0.04, 0.14], "Si191": [0.95, -0.03, -1.31], "Si4": [0.72, 1.8], "O213": [0.79, -1.76, 1.65], "O201": [0.22, 0.96, -2.4], "O208": [0.97, -1.53, -2.01], "O241": [2.43, 0.66, -1.07], "O222": [-2.69, -0.36, 0.38], "O234": [1.28, 2.52, 0.55], "C6": [0.91, 1.99, 1.89], "O258": [-1.29, 2.44, -0.94], "C16": [-0.86, -0.37, 2.79], "Si3": [-2.35, 0.26, 1.9], "Si168": [2.6, 2.1, -0.3], "Si175": [-0.67, 2.31, -2.41], "Si14": [-0.62, -2.28, 2.64], "C5": [-2.25, 2.16, 1.85], "O232": [-1.1, -3.22, 1.33], "Si21": [2.17, -2.25, 2.73]}}, "change of HSE06's formation energy in a cell of twice the area, eV": 0.05, "higher_forms_without_the_electronic_search": {"HSE06": [{"eV_higher": 0.27, "net_spin_moment_mu_B": 0, "new_bonds_angstrom": {"Si3–O266": 1.66, "Si4–O266": 1.71}}], "r²SCAN": [{"eV_higher": 0.19, "net_spin_moment_mu_B": 0, "new_bonds_angstrom": {"Si3–O266": 1.66, "Si4–O266": 1.71}}, {"eV_higher": 0.32, "net_spin_moment_mu_B": 0, "new_bonds_angstrom": {"Si3–O266": 1.65, "Si191–O266": 1.74}, "broken_bonds_angstrom": {"Si3–C15": 2.81}}, {"eV_higher": 0.96, "net_spin_moment_mu_B": 0, "new_bonds_angstrom": {"Si178–O266": 1.74, "Si182–O266": 1.72}}]}}], "to_add_to_HSE06's_formation_energies_eV": {"with O from amorphous SiO₂ that is in equilibrium with the element Si": 4.29}, "charges_tried_and_not_held": {"HSE06": {"+2": "a hole lay in the stack's own filled states, wholly or in part"}, "r²SCAN": {"+1": "a hole lay in the stack's own filled states, wholly or in part"}}, "agreement_of_the_functionals": {"formation_energies_of_one_sign": "4 of 4"}, "run_times": ["r²SCAN relaxation in our DFT code, 20 runs (265 to 266 atoms): 40 to 420 s each on 16 vCPUs (AMD EPYC, AMD EPYC 9755, Intel Xeon, Intel Xeon Platinum 8488C).", "search of the defect's forms with the learned potential PET-MAD, 2 runs (266 atoms): 609 to 836 s each on 16 vCPUs (AMD EPYC, Intel Xeon).", "r²SCAN single point with a search for lower states in our DFT code, 5 runs (265 to 266 atoms): 95 to 461 s each on 16 vCPUs (AMD EPYC, Intel Xeon).", "r²SCAN rough single points on the proposed forms in our DFT code, 8 runs (266 atoms): 65 to 181 s each on 16 vCPUs (AMD EPYC, Intel Xeon).", "relaxations with a learned potential, and not DFT, 6 runs (266 atoms): 4 to 15 s each on one shared H100.", "HSE06 relaxation in our DFT code, 7 runs (265 to 266 atoms): 239 to 1,409 s each on 16 vCPUs (AMD EPYC, Intel Xeon, Intel Xeon 6975P-C).", "HSE06 single point with a search for lower states in our DFT code (265 atoms): 29 s on one H200.", "HSE06 single point with a search for lower states in our DFT code, 4 runs (266 atoms): 634 to 1,099 s each on 32 vCPUs (AMD EPYC, Intel Xeon).", "HISS single point with a search for lower states in our DFT code, 5 runs (265 to 266 atoms): 43 to 60 s each on one H100.", "TASK single point with a search for lower states in our DFT code, 4 runs (266 atoms): 11 to 13 s each on one H100.", "TASK single point with a search for lower states in our DFT code (265 atoms): 78 s on 16 vCPUs (AMD EPYC).", "HSE06 single point with a search for lower states in our DFT code, 4 runs (266 atoms): 29 to 34 s each on one H100.", "r²SCAN relaxation in our DFT code (265 atoms): 13 s on one H100.", "HSE06 relaxation in our DFT code, 5 runs (530 to 531 atoms): 26 to 61 s each on one H100."]}